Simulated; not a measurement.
{"formula": "CeCu2In", "space_group": "Fm-3m", "property": "plasma frequency and Fermi velocity", "method": {"name": "r²SCAN", "program": "The DFT code and BoltzTraP2 26.3.1", "known_error": "In our tests on 28 metals, its plasma frequencies missed the measured ones by 13% in the median and were mostly too high, most of all in the magnets Fe and FeSn, at 1.7 and 2.6 times the measured."}, "notes": ["BoltzTraP2 interpolated the bands from 560 irreducible k-points. The sums over the Fermi surface are at 300 K, without spin–orbit coupling. The plasma frequency is Drude's, unscreened. All electrons are taken to have one mean free path λ, which isn't calculated. Correlations that make electrons heavier are left out.", "These are the figures of the magnetic order that is given, and can change much with that order.", "Where Ce's 4f states lie at the Fermi level, their correlation can make the real velocity and plasma frequency far lower.", "The remaining notes are on the crystal's structure and ground state.", "r²SCAN leaves the 4f electron of trivalent Ce at the Fermi level, which can make an insulator a metal. A partly filled 4f shell has several states in r²SCAN, and a calculation can end in one that is up to 0.1 eV per atom above the lowest.", "r²SCAN can give a metal moments that are too large, or that the real one lacks, and can choose the wrong order."], "caution": "The crystal's structure or ground state is in some doubt; see the notes after the results.", "structure": {"cell": {"a": 6.743}, "sites": [["Ce", "4a", 0, 0, 0], ["Cu", "8c", 0.25, 0.25, 0.25], ["In", "4b", 0.5, 0.5, 0.5]], "relaxed_in": "r²SCAN", "starting_structure": "a measured one from the Crystallography Open Database"}, "values": {"plasma_frequency_eV": 3.27, "rms_fermi_velocity_1e5_m_per_s": 2.94, "resistivity_times_mean_free_path_1e-16_ohm_m2": 20.8, "spin_polarisation_of_current_percent": -54}, "ground_state": {"method": "r²SCAN", "program": "dft", "energy_above_hull_meV_per_atom": 32, "magnetic_order": "ferromagnetic", "kind_of_order_is_decided_in_this_method": false}, "notes_on_the_results": {"notes": ["The mean plasma frequency is 1.56 eV for the majority spin and 2.87 eV for the minority spin, which add in squares. In these sums the two spins have 0.75 and 0.16 states per eV and atom, with root-mean-square velocities of 1.55 and 6.21 × 10⁵ m/s. With one relaxation time, the current's spin polarisation is 54%, in favour of the minority spin.", "The remaining notes are on the crystal's structure and ground state.", "The magnetic order is undecided, since the lowest states are too close to rank with confidence."]}, "run_times": {"this_property": ["r²SCAN single point with band energies, 3 runs (4 atoms, 14×14×14 k-mesh, spin-polarised): from 50 s (bands at 45 k-points) to 58 s (bands at 104 k-points) on 4 vCPUs (AMD EPYC), summing to 2.7 min.", "r²SCAN single point with band energies, 4 runs (4 atoms, 14×14×14 k-mesh, spin-polarised): from 24 s (bands at 320 k-points) to 33 s (bands at 560 k-points) on 16 vCPUs (AMD EPYC), summing to 1.9 min.", "BoltzTraP2, band interpolation and Boltzmann transport, 4 runs (4 atoms, 10 bands): from 9 s (45 irreducible k-points) to 15 s (560 irreducible k-points) on 4 vCPUs (AMD EPYC), summing to 47 s.", "Together these used 44 vCPU-minutes."]}}